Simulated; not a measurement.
{"formula": "Mg2RhBi5", "space_group": "Cmcm", "property": "plasma frequency and Fermi velocity", "method": {"name": "r²SCAN+rVV10", "program": "The DFT code and BoltzTraP2 26.3.1", "known_error": "In our tests on 28 metals, its plasma frequencies missed the measured ones by 13% in the median and were mostly too high, most of all in the magnets Fe and FeSn, at 1.7 and 2.6 times the measured."}, "notes": ["BoltzTraP2 interpolated the bands from 1815 irreducible k-points. The sums over the Fermi surface are at 300 K, without spin–orbit coupling. The plasma frequency is Drude's, unscreened. All electrons are taken to have one mean free path λ, which isn't calculated. Correlations that make electrons heavier are left out."], "values": {"plasma_frequency_eV": 3.3, "rms_fermi_velocity_1e5_m_per_s": 5.28, "resistivity_times_mean_free_path_1e-16_ohm_m2": 25.3, "lowest_plasma_frequency_eV": 2.74, "highest_plasma_frequency_eV": 3.69, "resistivity_times_mean_free_path_along_best_axis_1e-16_ohm_m2": 20.7, "resistivity_times_mean_free_path_along_worst_axis_1e-16_ohm_m2": 39.1}, "structure": {"cell": {"a": 4.255, "b": 9.234, "c": 22.318}, "sites": [["Mg", "8f", 0, 0.2332, 0.1779], ["Rh", "4c", 0, 0.819, 0.25], ["Bi", "4c", 0, 0.5257, 0.25], ["Bi", "8f", 0, 0.0687, 0.6303], ["Bi", "8f", 0, 0.3373, 0.5346]], "relaxed_in": "r²SCAN+rVV10", "starting_structure": "a calculated one from the Alexandria database"}, "ground_state": {"method": "r²SCAN+rVV10", "program": "dft", "energy_above_hull_meV_per_atom": 104, "magnetic_order": "none"}, "notes_on_the_results": {"notes": ["The plasma frequency is 3.69 eV along a, 3.39 along b and 2.74 along c, with a root mean square of 3.30. On their own k-mesh, these sums have 0.41 states per eV and atom at the Fermi level.", "The resistivity times λ is 20.7 × 10⁻¹⁶ Ω m² along a, 22.5 along b and 39.1 along c, with a harmonic mean of 25.3."]}, "run_times": {"this_property": ["r²SCAN+rVV10 single point with band energies, 10 runs (16 atoms, 120 k-points): from 26 s (bands at 54 k-points) to 2.1 min (bands at 320 k-points) on 16 vCPUs, summing to 13 min.", "BoltzTraP2, band interpolation and Boltzmann transport, 5 runs (16 atoms, 9 bands): from 4 s (54 irreducible k-points) to 26 s (1,815 irreducible k-points) on 4 vCPUs (AMD EPYC), summing to 47 s.", "Together these used 3.5 vCPU-hours."]}}